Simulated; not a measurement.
{"formula": "Pr3Ga3Ge2O10S3", "space_group": "P-62c", "property": "relaxed structure and ground state", "method": {"name": "rVV10", "program": "VASP 6.6.1", "in_general": "The crystal is relaxed with density functional theory in VASP, a plane-wave PAW code, using rVV10, a nonlocal van der Waals functional, with spin. DFT starts from a learned potential's guess (PET-MAD or PET-OMat) where that lies near the starting structure, and from the starting structure too where the guess goes far. A few collinear magnetic orders are tried wherever a moment survives, and the relaxation keeps the starting symmetry unless such an order lowers it. All this is at 0 K, for perfectly ordered crystals, without zero-point energy, spin–orbit coupling or a Hubbard U. VASP gives the energies, forces and stresses, and our own optimiser moves the atoms and the cell, with the stress corrected for the finite cutoff.", "caveats": ["Holding 4f in the core can leave false steps in formation energy against La and Lu, which keep it in the valence. We haven't measured them in rVV10. A frozen 4f shell overstates the lanthanides' contraction. In our r²SCAN tests against measured cells, insulators' volumes were typically 2% too large with Pr or Nd and 1 to 2% too small with Dy to Tm, against 0.5% too large with Y, La or Lu.", "Pr's filled 4f level can really lie above the anions' bands, and narrow the gap greatly. Pr₂O₃'s measured optical gap is 3.9 eV (quoted by Boust et al., arXiv:2110.00400), while in our test HSE06 gave 5.3 with that shell frozen.", "The starting structure is from Yan et al., Dalton Transactions, 2025, doi:10.1039/d5dt01100k, with one misprinted coordinate corrected.", "Our PAW files hold the 4f electrons of Pr in the core, as those of a trivalent ion, so its 4f moments and levels are left out unless a method treats that shell by name."]}, "notes": ["Pr is calculated as trivalent, with its 4f electrons held in the core, so their moment and levels are left out."], "structure": {"cell": {"a": 10.214, "c": 7.476}, "sites": [["Pr", "6h", 0.0317, 0.3861, 0.25], ["Ga", "6g", 0.809, 0, 0], ["Ge", "4f", "1/3", "2/3", 0.0044], ["O", "2c", "1/3", "2/3", 0.25], ["O", "6g", 0.1795, 0, 0], ["O", "12i", 0.1585, 0.5027, 0.5379], ["S", "6h", 0.0193, 0.6903, 0.25]], "relaxed_in": "rVV10", "starting_structure": "a measured one, from a paper's table", "before_relaxation": {"space_group": "P-62c", "cell": {"a": 10.092, "c": 7.425}, "sites": [["Pr", "6h", 0.0239, 0.3814, 0.25], ["Ga", "6g", 0.8094, 0, 0], ["Ge", "4f", "1/3", "2/3", 0.0114], ["O", "2c", "1/3", "2/3", 0.25], ["O", "6g", 0.1764, 0, 0], ["O", "12i", 0.16, 0.5033, 0.5342], ["S", "6h", 0.0163, 0.6903, 0.25]]}}, "values": {"volume_Å3_per_atom": 16.08, "density_g_per_cm3": 5.08, "formation_energy_eV_per_atom": -2.231, "band_gap_eV": 2.74, "magnetic_order_without_4f_moments": "none"}, "notes_on_the_results": {"notes": ["Relaxed Pr₃Ga₃Ge₂O₁₀S₃: space group P-62c, 42 atoms in the primitive cell, 16.08 Å³ per atom, 5.08 g/cm³", "Neighbours: Pr has 7 O at 2.37 to 2.98 Å and 2 S at 3.17 Å [1 more S at 3.93 Å]. Ga has 2 O at 1.89 Å (114° apart) and 2 S at 2.29 Å [GaO₂S₂ tetrahedron, angles 104 to 114°]. Ge has 4 O (3 at 1.76 and 1 at 1.84 Å) [GeO₄, with angles of 100 and 117°]. O1 has 2 Ge at 1.84 Å (180° apart) and 3 Pr at 2.98 Å. O2 has 2 Ga at 1.89 Å (126° apart) and 2 Pr at 2.72 Å. O3 has 1 Ge at 1.76 Å and 2 Pr at 2.37 and 2.49 Å. S has 2 Ga at 2.29 Å (109° apart) and 2 Pr at 3.17 Å. The shortest Ga–Ga distance is 3.38 Å, Pr–Ge 3.50 Å, Pr–Ga 3.65 Å, Ge–Ge 3.67 Å and Pr–Pr 3.78 Å.", "Formation energy: −2.231 eV per atom, from double hcp Pr (space group P6_3/mmc), α-Ga (space group Cmce), Ge (space group Fd-3m), O₂ molecules and orthorhombic S₈ (space group Fddd).", "Holding 4f in the core can leave false steps in formation energy against La and Lu, which keep it in the valence. We haven't measured them in rVV10. A frozen 4f shell overstates the lanthanides' contraction. In our r²SCAN tests against measured cells, insulators' volumes were typically 2% too large with Pr or Nd and 1 to 2% too small with Dy to Tm, against 0.5% too large with Y, La or Lu. Pr's filled 4f level can really lie above the anions' bands, and narrow the gap greatly. Pr₂O₃'s measured optical gap is 3.9 eV (quoted by Boust et al., arXiv:2110.00400), while in our test HSE06 gave 5.3 with that shell frozen.", "Magnetism: no moments survive from a start with parallel spins. Pr's 4f moment is left out, since its 4f electrons are held in the core.", "Band gap (rVV10): 2.74 eV. Whether it is direct is left open, since the calculated cell is nearly 2 copies of a smaller one, whose bands it folds together."]}, "run_times": {"this_calculation": ["The learned potential PET-OMat, first guess at the structure, which DFT may not use (42 atoms): 14 s on 4 vCPUs (AMD EPYC).", "VASP, rVV10 single point, 2 runs (42 atoms): 7.0 min (12 k-points, spin-polarised, light settings) and 7.6 min (36 k-points) on 32 vCPUs.", "The learned potential PET-OMat, finite-difference Hessian to precondition DFT's relaxation (42 atoms): 12 s on 4 vCPUs (AMD EPYC).", "VASP, rVV10 relaxation (42 atoms, 12 k-points, 3 steps): 6.3 min on 32 vCPUs (Intel Xeon).", "VASP, rVV10 single point with band energies (42 atoms, 3×3×3 k-mesh, bands at 37 k-points): 13 min on 32 vCPUs (Intel Xeon).", "Together these used 18 vCPU-hours."]}}